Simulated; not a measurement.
{"formula": "NaLiV2O6", "space_group": "C2/c", "property": "spin–orbit splittings at the band edges", "method": {"name": "r²SCAN with spin–orbit coupling", "program": "dft", "known_error": "In our tests on 11 semiconductors with no atom heavier than tellurium, r²SCAN's split-off energies were typically 5% under the measured ones (in Carrier and Wei, arXiv:cond-mat/0403409), while its gaps are usually too narrow, and its spin splittings have had only one test against measurement (Sakano et al., arXiv:1205.3005)."}, "notes": ["The bands, and so the gap, were made self-consistent with spin–orbit coupling, with no atom moved.", "The crystal has an inversion, which with time reversal keeps every level twofold, so no band's spins are split.", "Coordinates of k are in the reciprocal axes of the conventional cell.", "The remaining notes are on the crystal's structure and ground state.", "In a chromate or an alkali metal's vanadate, the gap in r²SCAN can be too wide, as four were by 15 to 23% in our tests."], "values": {"r²SCAN_gap_without_the_coupling_eV": 3.52, "r²SCAN_gap_with_the_coupling_eV": 3.52, "valence_top_at": "near k = (0.58, 0, 0.33)", "conduction_bottom_at": "near k = (0.75, 0, −0.23)", "valence_spin_splitting_meV": 0, "valence_spin_splitting_coefficient_α_eV_Å": 0, "conduction_spin_splitting_meV": 0, "conduction_spin_splitting_coefficient_α_eV_Å": 0}, "structure": {"cell": {"a": 10.035, "b": 9.933, "c": 5.757, "beta": 111.75}, "sites": [["Na", "4e", 0, 0.1019, 0.25], ["Li", "4e", 0, 0.7858, 0.25], ["V", "8f", 0.1883, 0.4149, 0.2085], ["O", "8f", 0.1188, 0.2676, 0.0999], ["O", "8f", 0.1341, 0.0929, 0.6809], ["O", "8f", 0.1363, 0.4645, 0.4618]], "relaxed_in": "r²SCAN", "starting_structure": "a calculated one from the Materials Project"}, "ground_state": {"method": "r²SCAN", "program": "dft", "energy_above_hull_meV_per_atom": 0, "magnetic_order": "none"}, "notes_on_the_results": {"notes": ["Without the coupling, neither edge is a threefold level that lies clear of the other bands, so no split-off energy is given."]}, "run_times": {"this_property": ["r²SCAN+SOC single point with band energies (20 atoms, 36 k-points, with a search for the band edges over many further k-points): 15 s on 16 vCPUs (Intel Xeon)."]}}